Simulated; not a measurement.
{"film": "PtSi", "face": "PtSi(011)", "precursor": "Pt(CH3)2(CO)2", "co_reactants": ["SiH3CH3"], "about": "A calculated cycle of thermal atomic layer deposition (ALD), in growth on one face of the film itself, so it says nothing of nucleation on another material. Its values are calculated, and use a measurement only where they say so. The precursor and the process may never have been tried, and volatility wasn't calculated. * marks an adsorbed species, (g) a gas and (s) a solid. Formulas show which atoms are joined, and no multiple bonds.", "caveat": "In rev-vdW-DF2's tests of this slab with Cl, CO and an adatom, a finer k-mesh than the energies' moved an energy of adsorption by up to 0.02 eV (1.4%), and more held layers by 0.11 eV (9.7%), where the percentages are of those energies' mean size.", "series": ["Thermal ALD on PtSi(011) with SiH3CH3, in which the metal's precursor changes", "Thermal ALD on PtSi(011) from Pt(CH3)2(CO)2, in which the co-reactant changes", "Thermal ALD from Pt(CH3)2(CO)2 and SiH3CH3, in which the film or its face changes"], "conditions": "Pt(CH3)2(CO)2 at 10 Pa for 2 s, then SiH3CH3 at 100 Pa for 10 s, each followed by 5 s in vacuum.", "method": {"slab": "The slab was cut from the crystal at rev-vdW-DF2's lattice (a = 5.657, b = 3.626, c = 5.967 Å), and is 8.2 Å thick, with its lowest 50% of atoms held and Si outermost. In rev-vdW-DF2 it had the lowest surface energy of 37 endings of 9 low-index faces that aren't polar, each in its smallest cell, at chemical potentials midway between those of the film's equilibria with its two neighbouring solids.", "dft": "Plane-wave PAW DFT in our DFT code. Each adsorbed fragment and each step was calculated alone on a slab about 11 to 14 Å wide. Learned potentials proposed poses and paths, and rev-vdW-DF2 gave the structures and the adsorbates' harmonic vibrations. r²SCAN+rVV10, optB88-vdW and RPBE are single points on those. optB88-vdW is close kin to rev-vdW-DF2, so their agreement shows little. RPBE has no dispersion, and can leave a molecule unbound on those structures, which acts as a false barrier to its landing, so its kinetics means little for bulky precursors.", "network": "The steps were listed by rule: the loss of each ligand, the scissions of small fragments, chosen transfers of H and of ligands, and the ways to volatile products. A step outside that list may be faster. A metal complex or silane that any of our cycles doses is taken only in the pose in which it lands, even where a step makes it on the face. Some have a form that is lower by 0.2 to about 2 eV, so such a step can be far too slow. No step here joins C* to C2*, which can matter. ", "rates": "Harmonic transition-state theory, on the adsorbates' own modes less a saddle's lowest, with those under 50 cm⁻¹ raised to that, and ideal gases with their full entropy. There's no tunnelling, and equivalent paths count once. Diffusion and a molecule's landing in its adsorbed state are assumed to have no barrier. An atom joins or leaves a solid, with no barrier, as a bare adatom. On a flat face a lone one usually lies well above the solid, so the last ligand may leave more easily at a real step or island. A metal atom can also do so with one of the face's O, as at a kink, and in a further run with one halogen. Either can give etching, which may or may not be real. Where DFT's layers of a compound film's own elements, or of Al or Zn, gather into islands, atoms also pass straight between those and the solids, which can speed etching as well as growth, though a step's values are a lone adatom's. Other atoms first have to leave theirs.", "simulation": "Our own mean-field rate equations, with 15 sites a nm² and nothing fitted to measurements, ran from the clean face for up to 100 cycles. Residues can go on building up for thousands, so even a growth that isn't marked as still changing may later fall, or stop. By-products never return, one with a metal, Si or B but no C or H leaves no faster than its vapour pressure in that functional allows (where it isn't also a reactant, and the calculated solids and 100 Pa of O2 can make it up; RPBE's is often many powers of ten above the others', and can give false etching), and the face keeps its structure. In a cycle, residues stay on top and block the face, and a solid that their chemical potentials favour is only noted. The precursor was also run by itself, on the steps that all its cycles on this face share, and once more with its metal's carbides, nitrides, oxides and phosphides free to grow and one atomic layer of the film within reach. Any carbon of its own can also become graphite, with no barrier, in a third such run, and in no other. In those three its own O, and its N except on a nitride, are crowded as its other fragments are. No other solid has a surface of its own, so the model can miss the growth of an oxide that ends a real window. The cycles ended sooner only where they repeated exactly, or were very slow to integrate. Any others are marked as still changing if their deposit varied by over 5% plus 0.005 atoms a nm² in the last 30, unless they swing. A swing's mean can depend on the time steps. The metal and each calculated compound of the film's two elements can grow, with no barrier to nucleation or to mixing, though a bare metal atom reaches a compound only through its pure solid, and one atomic layer of the earlier film can react in each cycle, or in the whole of a reactant's run by itself. Many windows rest on that depth. Pt2Si3 is left out, as it's unstable to PtSi and Si at 300 °C in all four functionals. Si or B that nothing takes up stays adsorbed, so its dose limits itself by assumption. Bare foreign adatoms that are under 1e-20 a site name no solid, unless the face also holds islands of them, or bare carbon chains.", "crowding": "A fragment's binding weakens as in DFT's layers of it, or of one with the same two or more atoms other than H, and steeply beyond the densest, which a small cell can make too sharp for a large ligand. Any other, and NH3, is raised by the layer's spreading pressure times its van der Waals footprint, and if it's volatile by at most its binding. Any attraction in DFT's layers is left out, unless single atoms gather into islands. A gas with a calculated vapour pressure counts as volatile above 1e-4 Pa, a sharp switch that can itself start or stop the growth. Only this cycle's own layers lend their curves, so another cycle on this face may crowd the same fragment differently. A molecule that may lie on top of the layer takes almost no room, so one that evaporates slowly can pile up past a layer. A metal complex's saddle is raised as its reactants are, and any other by the mean of its two sides. There are no hydrogen bonds between unlike species, so NH3 and H2O are hindered too much. In 5678 of our rev-vdW-DF2 calculations of a fragment or a saddle in a layer of another, made after this rule was chosen, the mean rise was 0.52 eV, and 0.80 eV by this rule, whose mean error was 0.50 eV (77% of the rises' mean size). 40% of those layers were of O, CO, Cl or F, and 75% on pure metals. A full layer can jam, since a step's products need their whole size in it, which can give a false lack of growth. Growth can be very sensitive to those sizes: making one residue 7% smaller cut one cycle's a hundredfold, and giving fragments that differ only in H their own sizes, in place of one, moved some onsets by over 200 K, in several functionals alike. The model also assumes that H crowds only H, that bare metal atoms crowd only each other, that a co-reactant's own O, N, halogen, Si, B, Al or Zn species crowd only each other (but for O beside a halide or oxide precursor), and that all the rest crowd each other. In DFT's layers those groups do crowd each other. The assumption stands in for a real layer's defects and for reactions on top of it, so the groups' amounts can add up to more than a real face holds. One further run has a single group."}, "checks_against_measurements": ["This model missed our pass mark against published processes (70% of each outcome right, and temperatures within 50 K, better than guessing their median and 75% in order). So did an earlier version, whose cases guided its changes. It ran at its own doses, on flat faces, and is fitted to no case, but wasn't built blind to any. Growth counted, self-limited or not, at any temperature that the paper tried, unless one foreign solid stayed favoured. The figures are rev-vdW-DF2's. Its new cases are too few for a pass. Of 6 processes that grew the metal, it grew it in 3, but all of those are just old cases with one more dose. In 6 that grew an oxide or a nitride, it grew no metal, but nothing else either. For 7 precursors, its temperatures of decomposition were a mean 219 K from the published ones (42% of the absolute temperature; +162 K with its sign), or 120 K (23%; +40 K) if their carbon can become graphite, against 85 K for guessing their median. Many of the published ones are only upper bounds, and one is disputed. On the old cases, which are no test of the changes, it grew the metal in 19 of the 24 that did (RPBE in 4, and rev-vdW-DF2 in 2 if every adsorbate crowds every other), and wrongly in 3 of the 11 that didn't. It was off by 78 K (16%; +58 K) in 18 lowest reported temperatures of growth, against 47 K for guessing, and by 267 K (50%; +255 K) in 8 of decomposition, or 126 K (24%; +37 K) with graphite, against 86 K. Temperatures outside 50 to 650 °C count as those ends, and without graphite 9 of the 15 precursors didn't decompose below 650 °C. Most of the processes that grew the metal burn the ligands of Ru, Rh or Ir, and none confirms the model's growth from a chloride, or of a silicide or an aluminide.", "Against the tabulated enthalpies of 26 whole reactions of 12 precursors (halides, carbonyls and RuO₄), for each molecule of precursor, the mean absolute error was 1.57 eV (47% of the mean size) in rev-vdW-DF2, 1.59 (47%) in r²SCAN+rVV10, 1.94 (57%) in optB88-vdW and 1.76 (52%) in RPBE. Every one was too far uphill in every method, so the methods' spread doesn't show this error. VASP repeated three of them in all but RPBE, and was a further 0.05 to 0.36 eV uphill (2% to 13% of the error). In rev-vdW-DF2, 93 differences between them of over 0.3 eV (5.1 on average) were 15% off, and 95% had the right sign. So rev-vdW-DF2 missed our pass mark (0.5 eV and 15%). For 3 that burn two precursors' ligands, the mean absolute error was 5.53 eV (8.9% of the mean size) in rev-vdW-DF2, 4.46 (7.1%) in r²SCAN+rVV10, 5.67 (9.1%) in optB88-vdW and 4.88 (7.8%) in RPBE. So rev-vdW-DF2 missed our pass mark (the same).", "Against 15 barriers of small molecules on Ru, Rh, Ir and NiAl, derived from measurements (three are those of functionals that match molecular beams, one of them RPBE), the mean absolute error was 0.41 eV (46% of the mean size) in rev-vdW-DF2, 0.50 (55%) in r²SCAN+rVV10, 0.35 (39%) in optB88-vdW and 0.16 (18%) in RPBE. On average rev-vdW-DF2 put the 7 from the gas 0.56 eV (77%) too low, the 5 splittings on the surface 0.29 eV (31%) too low and the 3 recombinations 0.28 eV (22%) too high. In rev-vdW-DF2, 29 differences between them of over 0.2 eV (0.87 on average) were 58% off, and 86% had the right sign. So rev-vdW-DF2 missed our pass mark (0.2 eV and 25%, with differences under 50% off and 85% right in sign). RPBE met it. Trends between faces are barely tested. No measured case had a halogen, a precursor or a large ligand, or was on Mo or a silicide.", "Against 9 binding energies of H, O and small molecules on Ru, Rh and Ir, derived from measurements, the mean absolute error was 0.33 eV (29% of the mean size) in rev-vdW-DF2, 0.49 (43%) in r²SCAN+rVV10, 0.33 (29%) in optB88-vdW and 0.29 (25%) in RPBE. In rev-vdW-DF2, all of them were too strong. RPBE's error is mostly that of NH₃ and two alkanes, which it binds too weakly or not at all. In rev-vdW-DF2, 7 differences between them of over 0.2 eV (0.61 on average) were 25% off, and 100% had the right sign. So rev-vdW-DF2 missed our pass mark (0.2 eV and 25%, with differences under 50% off and 85% right in sign). Trends between faces are barely tested. No measured case had a halogen, a precursor or a large ligand, or was on Mo or a compound."], "this_network": {"fragments": 52, "steps": {"with a saddle": 82, "with no saddle on their lowest proposed path": 1, "with an estimated top": 1, "dropped, since a fragment of theirs falls apart by itself": 1}, "layers": 14}, "how_steps_are_given": "Each functional's list is the reaction energy and the barrier (electronic, in eV), and log10 of the rate constant per second at 200, 300 and 400 °C. All are for the bare face, and count from reactants that lie apart, so crowding changes them. A rate is the constant times each reactant's coverage, and a landing's is for one site at its dose's pressure. The bonds and the prefactor are rev-vdW-DF2's, and the prefactor goes with the electronic barrier at 300 °C. The lists of fastest steps rank only scissions, chosen transfers and desorption, and not additions or most other reverse steps, which may be faster.", "cycle": {"simulation": "rev-vdW-DF2's at 275 °C", "outcome": "unlimited growth, with solid C favoured", "its last cycle's balance for each Pt atom, to two figures, without traces but with side reactions, which an endless supply of gas can make huge": "Pt(CH3)2(CO)2(g) + 1.1 SiH3CH3(g) → PtSi(s) + 0.6 C2H4(g) + 2 CO(g) + 2.2 H2(g) + 1.9 CH3(g)", "doubt": "For its gases to leave at 275 °C, the model's crowding has to weaken their binding: CH3's by at least 1.0 eV. On a real face they may stay, or react in another way.", "route": "One closed route along that cycle's net flows, for one unit of PtSi. Others run beside it, so its net reaction needn't be the balance.", "net": {"reaction": "Pt(CH3)2(CO)2(g) + SiH3CH3(g) → PtSi(s) + 2 CO(g) + 3/2 H2(g) + 3 CH3(g)", "electronic energy, and free energy at 200, 300 and 400 °C with each gas at 1 bar, in eV": {"rev-vdW-DF2": [4.85, 1.53, 0.94, 0.35], "r²SCAN+rVV10": [4.37, 1.05, 0.46, -0.13], "optB88-vdW": [4.83, 1.51, 0.92, 0.33], "RPBE": [4.8, 1.49, 0.89, 0.31]}, "agreement": "The functionals agree on the sign at 300 °C, where they differ by up to 0.48 eV, or 60% of its mean size.", "by_other_methods": {"about": "Enthalpy at 298 K, partly from measurement. The gases and the solid's free atoms are in each method, in Gaussians, with rev-vdW-DF2's vibrations. The atoms condense by their elements' measured enthalpies of sublimation (CRC Handbook, 2000), and a compound forms from its elements in rev-vdW-DF2. It has no spin–orbit coupling, whose lowering of a heavy atom would put deposition further downhill. No rate or simulation uses it. Against the tabulated enthalpies of 12 reductions of gaseous halides and oxides by H₂, the mean absolute error was 0.46 eV (20% of the mean size) in ωB97M-V, 0.55 (23%) in ωB97M(2) and 0.35 (15%) in CCSD(T). So ωB97M-V missed our pass mark (0.5 eV and 15%). On the 26 reactions by which the slabs' methods were checked, the mean absolute error was 0.72 eV (21% of the mean size) in ωB97M-V, 0.85 (25%) in ωB97M(2) and 0.32 (9.4%) in CCSD(T). On the 3 that burn ligands, the mean absolute error was 1.68 eV (2.7% of the mean size) in ωB97M-V, 1.68 (2.7%) in ωB97M(2) and 0.32 (2.1%) in CCSD(T) (on the 1 that gave a value). No scored case had Rh or Ir.", "enthalpy_at_25_°C_eV": {"CCSD(T)": 3.6, "ωB97M-V": 3.5, "ωB97M(2)": 4.0}}}, "doses": [{"dose": "Pt(CH3)2(CO)2", "sum": "Pt(CH3)2(CO)2(g) + CH3* + Si* → PtSi(s) + 2 CO(g) + 3 CH3(g)", "steps": [{"step": "Pt(CH3)2(CO)2(g) → Pt(CH3)2(CO)2*", "rev-vdW-DF2": [-1.35, 0.0, 3.7, 3.6, 3.6], "r²SCAN+rVV10": [-1.64, 0.0, 3.7, 3.6, 3.6], "optB88-vdW": [-1.43, 0.0, 3.7, 3.6, 3.6], "RPBE": [-0.2, 0.0, 0.4, 0.3, 0.2]}, {"step": "Pt(CH3)2(CO)2* → Pt(CH3)(CO)2* + CH3*, with no saddle by assumption", "note": "Many starts of Pt(CH3)2(CO)2* fell apart as they relaxed on the learned potential PET-MAD, so the simulation lets it split and rejoin with no saddle, beside any path that has one. DFT didn't test that.", "reaction_energy_eV": {"rev-vdW-DF2": -1.43, "r²SCAN+rVV10": -1.62, "optB88-vdW": -1.37, "RPBE": -1.56}}, {"step": "Pt(CH3)(CO)2* → Pt(CO)2* + CH3*", "rev-vdW-DF2": [-1.66, 0.11, 11.9, 12.1, 12.2], "r²SCAN+rVV10": [-1.92, 0.06, 12.4, 12.5, 12.5], "optB88-vdW": [-1.59, 0.16, 11.3, 11.6, 11.8], "RPBE": [-1.69, 0.19, 11.1, 11.4, 11.6], "bonds_at_the_saddle": "Pt–C 2.31 Å", "log10_prefactor": 13.1}, {"step": "Pt(CO)2* → Pt(CO)* + CO*", "rev-vdW-DF2": [0.31, 0.62, 5.8, 6.9, 7.7], "r²SCAN+rVV10": [0.28, 0.75, 4.4, 5.8, 6.7], "optB88-vdW": [0.3, 0.6, 6.0, 7.1, 7.9], "RPBE": [0.2, 0.75, 4.4, 5.8, 6.7], "bonds_at_the_saddle": "Pt–C 2.75 Å", "log10_prefactor": 12.4}, {"step": "Pt(CO)* → Pt* + CO*", "rev-vdW-DF2": [1.42, 1.52, -3.3, -0.5, 1.4], "r²SCAN+rVV10": [1.51, 1.63, -4.5, -1.5, 0.6], "optB88-vdW": [1.4, 1.51, -3.3, -0.5, 1.4], "RPBE": [1.72, 1.84, -6.7, -3.4, -1.0], "bonds_at_the_saddle": "Pt–C 2.82 Å", "log10_prefactor": 12.8}, {"step": "CO* → CO(g)", "times": "2", "rev-vdW-DF2": [0.64, 0.64, 9.2, 10.2, 10.9], "r²SCAN+rVV10": [0.78, 0.78, 7.7, 9.0, 9.9], "optB88-vdW": [0.61, 0.61, 9.5, 10.5, 11.1], "RPBE": [0.34, 0.34, 12.4, 12.8, 13.1], "log10_prefactor": 15.9}, {"step": "CH3* → CH3(g)", "times": "3", "rev-vdW-DF2": [3.03, 3.03, -14.7, -9.3, -5.6], "r²SCAN+rVV10": [3.08, 3.08, -15.2, -9.8, -6.0], "optB88-vdW": [2.99, 2.99, -14.3, -9.0, -5.3], "RPBE": [2.65, 2.65, -10.7, -6.0, -2.8], "log10_prefactor": 17.3}, {"step": "Pt* → Pt(s)", "reaction_energy_eV": {"rev-vdW-DF2": -0.51, "r²SCAN+rVV10": -0.51, "optB88-vdW": -0.49, "RPBE": -0.42}}, {"step": "Pt(s) + Si* → PtSi(s)", "reaction_energy_eV": {"rev-vdW-DF2": -1.54, "r²SCAN+rVV10": -1.6, "optB88-vdW": -1.52, "RPBE": -1.53}}]}, {"dose": "SiH3CH3", "sum": "SiH3CH3(g) → 3/2 H2(g) + CH3* + Si*", "steps": [{"step": "SiH3CH3(g) → SiH3CH3*", "rev-vdW-DF2": [-0.3, 0.0, 5.1, 5.0, 5.0], "r²SCAN+rVV10": [-0.33, 0.0, 5.1, 5.0, 5.0], "optB88-vdW": [-0.38, 0.0, 5.1, 5.0, 5.0], "RPBE": [0.17, 0.17, 1.1, 1.6, 2.0]}, {"step": "SiH3CH3* → SiH2CH3* + H*", "rev-vdW-DF2": [-1.36, 0.35, 8.5, 9.1, 9.5], "r²SCAN+rVV10": [-1.66, 0.23, 9.8, 10.1, 10.4], "optB88-vdW": [-1.3, 0.45, 7.5, 8.2, 8.8], "RPBE": [-1.32, 0.42, 7.7, 8.4, 9.0], "bonds_at_the_saddle": "Si–H 1.71 Å", "log10_prefactor": 12.2}, {"step": "SiH2CH3* → SiHCH3* + H*", "rev-vdW-DF2": [-0.24, 0.65, 5.6, 6.7, 7.5], "r²SCAN+rVV10": [-0.37, 0.69, 5.1, 6.3, 7.2], "optB88-vdW": [-0.16, 0.72, 4.8, 6.1, 7.0], "RPBE": [-0.13, 0.89, 3.0, 4.6, 5.7], "bonds_at_the_saddle": "Si–H 2.32 Å", "log10_prefactor": 12.4}, {"step": "SiHCH3* → SiCH3* + H*", "rev-vdW-DF2": [-0.48, 0.39, 9.0, 9.7, 10.1], "r²SCAN+rVV10": [-0.51, 0.46, 8.3, 9.1, 9.7], "optB88-vdW": [-0.45, 0.44, 8.5, 9.3, 9.8], "RPBE": [-0.47, 0.49, 7.9, 8.8, 9.4], "bonds_at_the_saddle": "Si–H 2.35 Å", "log10_prefactor": 13.1}, {"step": "SiCH3* → CH3* + Si*", "rev-vdW-DF2": [-0.32, 1.45, -1.9, 0.7, 2.6], "r²SCAN+rVV10": [-0.52, 1.53, -2.7, 0.0, 2.0], "optB88-vdW": [-0.29, 1.46, -2.1, 0.6, 2.5], "RPBE": [-0.4, 1.46, -2.0, 0.6, 2.5], "bonds_at_the_saddle": "C–Si 2.05 Å", "log10_prefactor": 13.4}, {"step": "2 H* → H2*", "times": "3/2", "rev-vdW-DF2": [1.23, 1.66, -3.5, -0.6, 1.4], "r²SCAN+rVV10": [1.59, 1.9, -6.1, -2.7, -0.3], "optB88-vdW": [1.2, 1.7, -4.0, -1.0, 1.1], "RPBE": [1.2, 1.7, -3.9, -0.9, 1.2], "bonds_at_the_saddle": "H–H 0.98 Å", "log10_prefactor": 14.0}, {"step": "H2* → H2(g)", "times": "3/2", "rev-vdW-DF2": [0.05, 0.05, 11.8, 11.7, 11.6], "r²SCAN+rVV10": [0.05, 0.05, 11.8, 11.8, 11.7], "optB88-vdW": [0.07, 0.07, 11.6, 11.5, 11.5], "RPBE": [-0.01, 0.0, 12.4, 12.3, 12.1], "log10_prefactor": 12.2}]}]}, "competing_reactions": {"fastest_steps_of_each_reactant_and_ligand": {"Pt(CH3)2(CO)2*": [{"step": "Pt(CH3)2(CO)2* → Pt(CH3)(CO)2* + CH3*, with no saddle by assumption", "values": "as above"}, {"step": "Pt(CH3)2(CO)2* → Pt(CH3)(CO)2* + CH3*", "rev-vdW-DF2": [-1.43, 0.29, 9.1, 9.6, 10.0], "r²SCAN+rVV10": [-1.62, 0.26, 9.5, 9.9, 10.3], "optB88-vdW": [-1.37, 0.35, 8.5, 9.1, 9.6], "RPBE": [-1.56, 0.44, 7.5, 8.3, 8.8], "bonds_at_the_saddle": "Pt–C 2.28 Å", "log10_prefactor": 12.2}, {"step": "Pt(CH3)2(CO)2* → Pt(CH3)2(CO)* + CO*", "rev-vdW-DF2": [0.02, 0.52, 7.6, 8.5, 9.2], "r²SCAN+rVV10": [-0.12, 0.4, 8.8, 9.5, 10.0], "optB88-vdW": [0.14, 0.61, 6.7, 7.8, 8.5], "RPBE": [-0.05, 0.62, 6.5, 7.6, 8.4], "bonds_at_the_saddle": "Pt–C 2.47 Å", "log10_prefactor": 13.1}, {"step": "Pt(CH3)2(CO)2* → Pt(CH3)2(CO)2(g)", "rev-vdW-DF2": [1.35, 1.35, 4.1, 6.4, 8.0], "r²SCAN+rVV10": [1.64, 1.64, 0.9, 3.8, 5.8], "optB88-vdW": [1.43, 1.43, 3.1, 5.6, 7.4], "RPBE": [0.2, 0.2, 13.0, 13.1, 13.1], "log10_prefactor": 18.2}], "SiH3CH3*": [{"step": "SiH3CH3* → SiH3CH3(g)", "rev-vdW-DF2": [0.3, 0.3, 12.0, 12.4, 12.6], "r²SCAN+rVV10": [0.33, 0.33, 11.7, 12.2, 12.4], "optB88-vdW": [0.38, 0.38, 11.1, 11.7, 12.0], "RPBE": [-0.17, 0.0, 13.0, 13.1, 13.1], "log10_prefactor": 15.0}, {"step": "SiH3CH3* → SiH2CH3* + H*", "values": "as above"}, {"step": "SiH3CH3* → SiH3* + CH3*", "rev-vdW-DF2": [-1.41, 1.23, -1.2, 0.9, 2.5], "r²SCAN+rVV10": [-1.71, 1.16, -0.5, 1.6, 3.0], "optB88-vdW": [-1.35, 1.33, -2.3, 0.1, 1.7], "RPBE": [-1.36, 1.54, -4.6, -1.8, 0.1], "bonds_at_the_saddle": "C–Si 2.43 Å", "log10_prefactor": 11.7}], "CH3*": [{"step": "CH3* → CH2* + H*", "rev-vdW-DF2": [0.87, 1.88, -6.5, -3.2, -0.9], "r²SCAN+rVV10": [0.83, 2.0, -7.8, -4.3, -1.8], "optB88-vdW": [0.9, 1.95, -7.2, -3.8, -1.4], "RPBE": [1.0, 2.07, -8.6, -4.9, -2.3], "bonds_at_the_saddle": "C–H 1.79 Å", "log10_prefactor": 13.3}, {"step": "CH3* → CH3(g)", "values": "as above"}], "CO*": [{"step": "CO* → CO(g)", "values": "as above"}, {"step": "CO* → C* + O*", "rev-vdW-DF2": [0.87, 2.24, -11.6, -7.5, -4.7], "r²SCAN+rVV10": [0.71, 2.41, -13.4, -9.0, -6.0], "optB88-vdW": [0.82, 2.19, -11.1, -7.1, -4.3], "RPBE": [1.08, 2.52, -14.6, -10.0, -6.7], "bonds_at_the_saddle": "C–O 2.20 Å", "log10_prefactor": 12.2}]}, "the_precursor_alone": {"about": "One dose and purge of the precursor on the clean face at 400 °C, in rev-vdW-DF2's simulation.", "gases_given_off_less_taken_up_per_nm2": {"CO(g)": 21, "Pt(CH3)2(CO)2(g)": -10, "C2H4(g)": 6.4, "H2(g)": 6.2, "CH3(g)": 3.8, "CH4(g)": 0.091, "C2H2(g)": 0.0059}, "left_on_each_nm2": {"CH3*": 4.2, "Pt*": 2.9, "H*": 0.19}, "one_of_its_routes": "Pt(CH3)2(CO)2(g) → Pt* + 2 CO(g) + 2 CH3(g)", "steps": [{"step": "Pt(CH3)2(CO)2(g) → Pt(CH3)2(CO)2*", "values": "as above"}, {"step": "Pt(CH3)2(CO)2* → Pt(CH3)(CO)2* + CH3*, with no saddle by assumption", "values": "as above"}, {"step": "Pt(CH3)(CO)2* → Pt(CO)2* + CH3*", "values": "as above"}, {"step": "Pt(CO)2* → Pt(CO)* + CO*", "values": "as above"}, {"step": "Pt(CO)* → Pt* + CO*", "values": "as above"}, {"step": "CO* → CO(g)", "times": "2", "values": "as above"}, {"step": "CH3* → CH3(g)", "times": "2", "values": "as above"}]}, "by_thermodynamics": {"about": "Each reactant's most favourable overall reaction by itself or with the film, whatever its rate, among the calculated solids and this network's gases, by rev-vdW-DF2's free energy at 300 °C.", "Pt(CH3)2(CO)2": {"reaction": "3 PtSi(s) + Pt(CH3)2(CO)2(g) → 2 Pt2Si(s) + SiO2(s) + 5/2 C(s) + 3/2 CH4(g)", "electronic energy, and free energy at 200, 300 and 400 °C with each gas at 1 bar, in eV": {"rev-vdW-DF2": [-7.84, -7.34, -7.24, -7.14], "r²SCAN+rVV10": [-8.69, -8.19, -8.09, -7.99], "optB88-vdW": [-8.12, -7.62, -7.52, -7.42], "RPBE": [-6.41, -5.91, -5.82, -5.71]}, "agreement": "The functionals agree on the sign at 300 °C, where they differ by up to 2.27 eV, or 32% of its mean size."}, "SiH3CH3": {"reaction": "SiH3CH3(g) → SiC(s) + 3 H2(g)", "electronic energy, and free energy at 200, 300 and 400 °C with each gas at 1 bar, in eV": {"rev-vdW-DF2": [-0.01, -1.2, -1.38, -1.57], "r²SCAN+rVV10": [0.08, -1.11, -1.29, -1.48], "optB88-vdW": [0.03, -1.17, -1.35, -1.53], "RPBE": [0.6, -0.59, -0.77, -0.96]}, "agreement": "The functionals agree on the sign at 300 °C, where they differ by up to 0.61 eV, or 51% of its mean size."}}, "decomposition_in_the_gas": {"method": "Single points in Gaussian bases in our DFT code, on PBE0-D3(BJ) structures, for the single steps that a search with the learned potential OrbMol-v2 found likeliest. Saddles have transition-state theory's rates, and bonds that break without one a ceiling, from rejoining at every collision. The rates are for 10 Pa of the vapour in 100 Pa of N2, and are forward ones alone, so less is lost where the products rejoin. Surfaces, chains and routes of several steps aren't counted, and can be far faster. Against 5 measured rates of silanes' and aluminium alkyls' eliminations at high pressure, the rates were off by a mean factor of 18.1 in ωB97M-V, 19.8 in PBE0-D3(BJ) and 86.0 in r²SCAN-D4. As free-energy barriers, in ωB97M-V, 8 differences between them of over 0.2 eV (0.68 on average) were 29% off, and 100% had the right sign. So ωB97M-V missed our pass mark (tenfold, with differences under 50% off and 85% right in sign). No transition metal's rate was checked, nor the slowing at low pressure. These rates aren't in the simulation.", "Pt(CH3)2(CO)2": {"fastest_at_400_°C": "Pt(CH3)2(CO)2 → Pt(CH3)2(CO) + CO", "log10 of a ceiling on the calculated channels' forward rate per second at 200, 300 and 400 °C": {"ωB97M-V": [2.3, 4.1, 5.1], "PBE0-D3(BJ)": [1.0, 3.3, 4.6], "r²SCAN-D4": [0.5, 3.0, 4.4], "ωB97M(2)": [1.6, 3.6, 4.8], "CCSD(T)": [2.5, 4.2, 5.2]}}, "SiH3CH3": {"fastest_at_400_°C": "SiH3CH3 → SiHCH3 + H2", "doubts": ["This molecule is one of the check's. At 915 °C and high pressure, ωB97M-V's rate for single molecules is 1.8 times too slow."], "log10 of the calculated channels' forward rate per second at 200, 300 and 400 °C": {"ωB97M-V": [-14.1, -9.2, -5.7], "PBE0-D3(BJ)": [-12.9, -8.2, -4.9], "r²SCAN-D4": [-12.6, -7.9, -4.7], "ωB97M(2)": [-15.1, -10.0, -6.4], "CCSD(T)": [-14.6, -9.5, -6.0]}}}}, "simulated_growth": {"about": "Simulated every 25 °C. Growth is the metal's atoms a nm² in the last cycle, and counts from 0.15. It's unlimited, as in chemical vapour deposition, if it's over 30 or if a dose of the precursor by itself still deposits over a quarter as much after 200 to 1,900 s of it, on the shared steps, which lack any traps or routes that this cycle's add. That deposit may then still be changing, by tenfold or more. What one reactant deposits otherwise is named at about that share, and etching is a net loss of the metal. Such rates assume an endless supply of gas. Self-limited growth needn't be saturated, since the cycle may clear the residues that stop a reactant by itself. A window is where growth is self-limited, the metal's share of the deposit is within 9 at.% of the film's, the precursor doesn't go on depositing with its residues, and no foreign solid is named. One is named only if it's favoured at the end of every dose (in unlimited growth, of the precursor's), among the elements and the incomplete set of compounds, nearly all binary, that were calculated. The face also has to hold over one atom a nm² of each of its foreign elements, even if only in whole ligands, so a solid may be favoured within a window too. Of several, the one that gains most for each of its atoms is named, though another may be more stable. All four functionals put every checked deposition from a halide, a carbonyl or RuO4 too far uphill, by about half of its enthalpy's mean size, so a lack of growth, or etching, may be false even where they agree.", "doubt": "Any metal from the precursor by itself grows at this compound face's rates, though it would soon cover the face, so such growth may be false. The precursor's carbon has no sink in the model's main runs, so any that stays shuts the face, and limits the growth by assumption. A lack of deposition by the precursor alone, or a window's upper end, is therefore no sign that it's stable. In the other limit, if its carbon can also become graphite with no barrier, which may be too easy, the precursor alone first goes on depositing at 275 °C in rev-vdW-DF2. Only bare C atoms and chains become graphite, so any other fragments can jam the face, and delay that by over 100 K. Near or below the simulated amounts of Si*, DFT's layers rebuild the face or react, so their saturation is unsure, and a real face may go on reacting.", "rev-vdW-DF2": {"outcomes": {"50 to 175 °C": "no growth of PtSi", "200 to 250 °C": "no growth of PtSi, with solid C favoured", "275 to 650 °C": "unlimited growth, with solid C favoured"}, "°C": [100, 150, 200, 250, 300, 350, 400], "Pt in a cycle": [0, 0, 0.01, 0.059, 0.82, 2.9, 9.2], "Si in a cycle": [0, 0, 0, 0.058, 0.82, 2.9, 9.1], "Pt from the precursor alone, with no sink for its carbon": [0, 0, 0.006, 0.072, 0.95, 2.9, 11], "Pt from the precursor alone, if its residues can form solids, and its carbon graphite, with no barrier": [0, 0, 0.006, 0.072, 0.95, 2.9, 11], "C left in broken ligands by its first dose": [0, 0, 0, 0, 0, 0, 0], "at_250_°C_where_the_cycles_give_no_growth": {"left_on_each_nm2": {"CH3*": 5.0, "SiCH3*": 4.3, "Si*": 3.5, "H*": 2.8}, "most_limiting_step": "CH3* → CH3(g), in the dose and purge of Pt(CH3)2(CO)2. Its barrier on the bare face is 3.03 eV. Made ten times faster both ways, it raises the growth a few cycles later from 0.059 to 0.23, the most of 17 tried that pile up no residue. Over the last 20 of 200 more cycles the mean growth is 0.24 with that haste, and 0.062 without."}}, "r²SCAN+rVV10": {"outcomes": {"50 to 175 °C": "no growth of PtSi", "200 to 225 °C": "no growth of PtSi, with solid SiO2 favoured", "250 °C": "no growth of PtSi, with solid C favoured", "275 to 650 °C": "unlimited growth, with solid C favoured"}, "°C": [100, 150, 200, 250, 300, 350, 400], "Pt in a cycle": [0, 0, 0, 0.14, 2.0, 4.9, 13], "Si in a cycle": [0, 0, 0, 0.092, 1.6, 4.9, 13], "Pt from the precursor alone, with no sink for its carbon": [0, 0, 0, 0, 1.1, 5.6, 14], "Pt from the precursor alone, if its residues can form solids, and its carbon graphite, with no barrier": [0, 0, 0, 0, 1.1, 5.6, 14], "C left in broken ligands by its first dose": [0, 0, 0, 0, 0, 0, 0], "at_250_°C_where_the_cycles_give_no_growth": {"left_on_each_nm2": {"SiCH3*": 5.5, "Pt(CO)*": 5.1, "H*": 5.1, "CH3*": 0.8}, "most_limiting_step": "Pt(CO)* → Pt* + CO*, in the dose and purge of SiH3CH3. Its barrier on the bare face is 1.63 eV. Made ten times faster both ways, it raises the growth a few cycles later from 0.14 to 0.48, the most of 13 tried that pile up no residue. Over the last 20 of 200 more cycles the mean growth is 0.39 with that haste, and 0.14 without. It makes a bare adatom, which real growth may not need."}}, "optB88-vdW": {"outcomes": {"50 to 200 °C": "no growth of PtSi", "225 to 250 °C": "no growth of PtSi, with solid C favoured", "275 to 650 °C": "unlimited growth, with solid C favoured"}, "°C": [100, 150, 200, 250, 300, 350, 400], "Pt in a cycle": [0, 0, 0.012, 0.087, 1.1, 4.2, 11], "Si in a cycle": [0, 0, 0, 0.072, 1.1, 4.2, 11], "Pt from the precursor alone, with no sink for its carbon": [0, 0, 0.007, 0.11, 1.3, 3.9, 11], "Pt from the precursor alone, if its residues can form solids, and its carbon graphite, with no barrier": [0, 0, 0.007, 0.11, 1.3, 3.9, 11], "C left in broken ligands by its first dose": [0, 0, 0, 0, 0, 0, 0], "at_250_°C_where_the_cycles_give_no_growth": {"left_on_each_nm2": {"SiCH3*": 5.5, "CH3*": 4.9, "H*": 3.5, "Pt(CO)*": 0.19}, "most_limiting_step": "CH3* → CH3(g), in the dose and purge of Pt(CH3)2(CO)2. Its barrier on the bare face is 2.99 eV. Made ten times faster both ways, it raises the growth a few cycles later from 0.087 to 0.39, the most of 12 tried that pile up no residue. Over the last 20 of 200 more cycles the mean growth is 0.4 with that haste, and 0.087 without."}}, "RPBE": {"outcomes": {"50 to 175 °C": "no growth of PtSi", "200 to 300 °C": "no growth of PtSi, with solid C favoured", "325 to 525 °C": "unlimited growth, with solid C favoured", "550 to 650 °C": "unlimited growth"}, "°C": [100, 150, 200, 250, 300, 350, 400], "Pt in a cycle": [0, 0, 0, 0, 0.058, 0.56, 0.73], "Si in a cycle": [0, 0, 0, 0, 0.058, 0.41, 0.73], "Pt from the precursor alone, with no sink for its carbon": [0, 0, 0, 0, 0.019, 0.33, 1.4], "Pt from the precursor alone, if its residues can form solids, and its carbon graphite, with no barrier": [0, 0, 0, 0, 0.019, 0.33, 1.4], "C left in broken ligands by its first dose": [0, 0, 0, 0, 0, 0, 0], "at_300_°C_where_the_cycles_give_no_growth": {"left_on_each_nm2": {"Pt(CO)*": 6.0, "Si*": 3.1, "H*": 0.78, "SiCH3*": 0.12}, "most_limiting_step": "Pt(CO)* → Pt* + CO*, in the dose and purge of SiH3CH3. Its barrier on the bare face is 1.84 eV. Made ten times faster both ways, it raises the growth a few cycles later from 0.058 to 0.44, the most of 13 tried that pile up no residue. Over the last 20 of 200 more cycles the mean growth is 0.43 with that haste, and 0.058 without. It makes a bare adatom, which real growth may not need."}}, "rev-vdW-DF2, if every adsorbate crowds every other": {"50 to 200 °C": "no growth of PtSi", "225 to 250 °C": "no growth of PtSi, with solid C favoured", "275 to 650 °C": "unlimited growth, off the film's composition, with solid C favoured"}}, "one_simulated_cycle": {"about": "Cycle 100 of rev-vdW-DF2's simulation at 275 °C, on each nm². Only the largest amounts are given.", "doses": [{"dose": "Pt(CH3)2(CO)2", "gases_given_off_less_taken_up": {"CH3(g)": 0.46, "CO(g)": 0.37, "Pt(CH3)2(CO)2(g)": -0.25, "H2(g)": 0.16, "C2H4(g)": 0.075}, "left_after_its_purge": {"Si*": 9.6, "CH3*": 4.9, "H*": 2.3, "SiCH3*": 2.0, "Pt(CO)*": 0.2}, "change_in_solids": {"PtSi(s)": 0.12}}, {"dose": "SiH3CH3", "gases_given_off_less_taken_up": {"H2(g)": 0.4, "SiH3CH3(g)": -0.27, "CO(g)": 0.13, "C2H4(g)": 0.075, "CH3(g)": 0.014}, "left_after_its_purge": {"Si*": 9.7, "CH3*": 5.0, "H*": 2.5, "SiCH3*": 2.0, "Pt(CO)*": 0.07}, "change_in_solids": {"PtSi(s)": 0.13}}], "atoms_still_piling_up_in_each_cycle": {"Si": 0.02}}, "simulated_window_up_to_400_°C": {"rev-vdW-DF2": "none", "r²SCAN+rVV10": "none", "optB88-vdW": "none", "RPBE": "none", "agreement": "No functional has one.", "rev-vdW-DF2, if every adsorbate crowds every other": "none"}}